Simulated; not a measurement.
{"formula": "Sr2Pt7GaP3", "space_group": "I-4m2", "property": "optical response and colour of a metal", "method": {"name": "r²SCAN", "program": "dft", "known_error": "In our tests on 21 metals, its reflectance near 633 nm missed the measured one by 4 percentage points in the median, but by 19 to 28 in copper, TiN and AuAl₂, and in an earlier test by 38 in VN."}, "notes": ["The spectrum is that of independent particles, without local fields or spin–orbit coupling. The free electrons' damping isn't calculated, but taken as 0.1 eV. The transitions between bands are smeared by 0.1 eV, and their lifetimes, which would smooth peaks and dips, are left out.", "A reflectance is a flat surface's at normal incidence, and the colour is that of its mirror reflection in daylight. They and ε are means over polarisations. The film is free-standing and has that mean ε, and the sunlight is AM1.5G. The sphere is far smaller than the wavelength, and a value for a range is a mean over photon energy.", "The lowest plasmon is taken as the first energy at which ε₁ rises through zero with an ε₂ under 2, or under 5 if that zero is sharp. The strongest peak of energy loss can lie far higher. Over 8 eV ε₁ often grazes zero, so the plasmon can be many eV wide, and another zero could have counted. Its energy hasn't been tested against measurement."], "values": {"unscreened_plasma_energy_of_free_electrons_eV": 2.33, "least_unscreened_plasma_energy_over_polarisations_eV": 0.61, "polarisation_of_plasmon_and_onset": "across c", "lowest_plasmon_eV": 14.69, "interband_onset_eV": null, "reflectance_percent": {"450 nm": 45, "550 nm": 50, "633 nm": 56, "650 nm": 57}, "permittivity_at_633_nm": {"ε1": -2.5, "ε2": 20}, "interband_ε2": {"0.5 eV": 46, "0.75 eV": 39, "1 eV": 37, "1.25 eV": 27, "1.5 eV": 31, "2 eV": 19, "3 eV": 11, "5 eV": 6.8}, "plasmonic_quality_−ε1/ε2_at_633_nm": 0.13, "colour_CIELAB": {"L*": 77, "a*": 2, "b*": 5, "C*": 6}, "sunlight_absorbed_by_an_opaque_piece_percent": 45, "daylight_through_a_10_nm_film_percent": 28, "width_of_hyperbolic_range_eV": 0.0, "absorption_of_a_small_sphere_in_water_um2_per_um3": {"400 to 700 nm": 18, "700 to 1350 nm": 4.7}, "mean_interband_ε2_from_800_to_2500_nm": 35}, "structure": {"cell": {"a": 4.086, "c": 27.154}, "sites": [["Sr", "4e", 0, 0, 0.3348], ["Pt", "2a", 0, 0, 0], ["Pt", "4e", 0, 0, 0.2062], ["Pt", "4f", 0, 0.5, 0.0698], ["Pt", "4f", 0, 0.5, 0.5719], ["Ga", "2b", 0, 0, 0.5], ["P", "2c", 0, 0.5, 0.25], ["P", "4e", 0, 0, 0.1196]], "relaxed_in": "r²SCAN", "starting_structure": "a calculated one, made by putting other elements into a structure from the Materials Project or the Crystallography Open Database and relaxing it with the learned potential PET-OMat"}, "ground_state": {"method": "r²SCAN", "program": "dft", "energy_above_hull_meV_per_atom": 23, "magnetic_order": "none"}, "notes_on_the_results": {"notes": ["The free electrons' plasma energy is 2.33 eV (2.8 across c and 0.6 along c). The plasmon is given for light polarised across c, where the crystal conducts best. That polarisation's ε₁ first rises through zero at 0.53 eV, but with an ε₂ of 55 that is too damped to count as a plasmon. The lowest zero that is sharp, or has little loss, is the plasmon at 14.69 eV.", "For light polarised across c, the ε₂ of the transitions between bands is already over 1 at 0.3 eV, the lowest energy that is looked at, so no onset is given. A clear window, in which it stays under 1 just above the plasmon, is looked for only where the plasmon lies under 5 eV.", "At 633 nm, depending on the polarisation, it reflects 54% across c and 59% along c, a contrast of 4 points by the unrounded values.", "The absorption of a small sphere of it in water has no strong, clear peak between 0.5 and 5 eV, but rises to 52 μm² per μm³ by 5 eV. The sphere's plasmon needs ε₁ near −3.5 and a small ε₂.", "From 2.76 eV to 3.81 eV, ε₁ is negative for one polarisation and positive for another, and that is the widest of several such stretches. But to count as hyperbolic it has to be larger in size than ε₂ in both, and no such range is 0.05 eV wide. Within that stretch it comes nearest at 2.96 eV, where ε is 1.6 + 9.6i across c and −3.4 + 16i along c."]}, "run_times": {"this_property": ["r²SCAN single point with independent-particle optics (13 atoms, 256 k-points, 128-point k-mesh for the optics, 202 bands, k·p interpolation between the k-points): 2.1 min on 4 vCPUs (AMD EPYC)."]}}